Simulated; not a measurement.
{"formula": "La6PtAg5", "space_group": "Cmmm", "property": "orbital make-up of the electronic states", "method": {"name": "r²SCAN, with Löwdin's projections of the states", "program": "our DFT code", "known_error": "In our tests on 61 crystals, our DFT code and VASP agreed within 0.05 eV on a centre and 1 point on a share nine times in ten, but another choice of orbitals often changes a share by 10 to 60% of itself, and typically moves a centre by 0.1 eV, or by 0.3 for an early metal's d and 0.7 for a metal's p."}, "notes": ["Our DFT code projects the states on free atoms' orbitals, made orthogonal by Löwdin's method, and our own script averages over energy, so counts and shares are approximate.", "A shell's centre is the mean energy of the middle 80% of its filled states, over all its element's atoms, and its marks are the means around their 10% and 90% points. Its count includes its share of the bonds, so a formally empty shell has one too.", "Energies are from the Fermi level, and states are counted down to −12 eV, or −17 for La 5d. A shell may have gaps between its marks, so its centre is a mean and needn't be a level. Weight in a distant band can pull a mark far out, and the centre too.", "Densities of states are of both spins, and are converged to about 5%, except beside narrow peaks and in dips. Those at the Fermi level are averaged over about 0.1 eV, so beside a steep edge they take in its tail.", "The rest of the states lies in shells that aren't named, such as most elements' outer s, or in no orbital, as between the atoms. Most metals' empty p shells aren't projected on, so their neighbours' counts and shares take in part of that weight.", "The d shell of La is wide enough to take in part of the neighbours' states, so its weight in the filled states and at the Fermi level can be too high.", "The f shell of La is empty in the free atom, so its count is mixed in from other states, and its weight in the filled states and at the Fermi level depends much on the projection.", "These states are calculated without spin–orbit coupling, which would split Pt 5d."], "values": {"filled_shells": {"La 5d": {"electrons_per_atom": 2.2, "centre_eV": -1.89, "lower_mark_eV": -4.8, "upper_mark_eV": -0.2}, "La 4f": {"electrons_per_atom": 0.2, "centre_eV": -1.72, "lower_mark_eV": -5.0, "upper_mark_eV": -0.1}, "Pt 5d": {"electrons_per_atom": 8.9, "centre_eV": -3.43, "lower_mark_eV": -3.7, "upper_mark_eV": -2.7}, "Ag 4d": {"electrons_per_atom": 9.7, "centre_eV": -5.08, "lower_mark_eV": -5.4, "upper_mark_eV": -4.7}}, "states_at_the_fermi_level_per_eV_per_atom": 0.78, "mean_states_per_eV_per_atom_in_ranges_from_the_fermi_level": {"−1.5 to 0 eV": 0.59, "−0.3 to 0 eV": 0.85, "0 to 0.3 eV": 0.89, "0 to 1.5 eV": 1.27}, "shares_at_the_fermi_level_percent": {"La 5d": 65, "La 4f": 8, "Ag 4d": 4, "Pt 5d": 2, "the rest": 22}, "states_at_the_fermi_level_per_eV_per_atom_of_its_element": {"La 5d": 1.01, "La 4f": 0.12, "Pt 5d": 0.18, "Ag 4d": 0.066}}, "structure": {"cell": {"a": 5.321, "b": 16.096, "c": 7.598}, "sites": [["La", "4k", 0, 0, 0.2346], ["La", "8n", 0, 0.3423, 0.2446], ["Pt", "2b", 0.5, 0, 0], ["Ag", "2c", 0.5, 0, 0.5], ["Ag", "4i", 0, 0.1815, 0], ["Ag", "4j", 0, 0.171, 0.5]], "relaxed_in": "r²SCAN", "starting_structure": "a calculated one from the Alexandria database"}, "ground_state": {"method": "r²SCAN", "program": "our DFT code", "energy_above_hull_meV_per_atom": 24, "magnetic_order": "none"}, "notes_on_the_results": {"notes": ["Within 1.5 eV of the Fermi level the density of states, per eV and atom and averaged over about 0.1 eV, is highest (2.49) at the upper end of that range. Within 1.5 eV of the Fermi level it is lowest (0.18) at the lower end of that range."]}, "run_times": {"this_property": ["Our DFT code, r²SCAN single point with density of states (12 atoms, 245 k-points, 1,521-point k-mesh for the density of states): 47 s on 16 vCPUs (AMD EPYC)."]}}